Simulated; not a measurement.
{"formula": "RbMnSb", "space_group": "P4/nmm", "property": "refractive index and optical absorption", "method": {"name": "r²SCAN+rVV10 by independent particles, moved to HSE06's gap, without excitons, local fields, phonons or spin–orbit coupling", "program": "dft", "known_error": "We have no test on magnets, and in our tests on 54 other crystals with direct gaps over 1.2 eV, it missed the refractive index measured below the gap by 3% on average."}, "notes": ["In a magnet one shift for all transitions is crude, and those within an ion's own shell, which colour many such crystals, are missing. If p, d or f levels of Sb form a band edge, spin–orbit coupling mixes them, which can brighten a weak or forbidden transition, though not one that parity forbids, and can shrink the spread between polarisations.", "Spin–orbit coupling, which is left out, narrows the band gap by an estimated 0.10 eV, and may move the onsets by as much.", "The onsets share the error of HSE06's gap. We have no test on such magnets, and in our tests on 44 magnetic insulators of 3d metals HSE06 missed the measured gap by 0.7 eV on average.", "The remaining notes are on the crystal's structure and ground state.", "Without a U, the gap in r²SCAN+rVV10 of a compound with moments on an open d shell can be several times too narrow.", "With spin–orbit coupling a gap in r²SCAN+rVV10 is usually too narrow, so it needn't be nearer the real one than the gap without.", "r²SCAN+rVV10 can choose the wrong magnetic order, or give one to a crystal that really has none."], "caution": "Some of these results are doubtful; see the notes after them.", "structure": {"origin_choice": 2, "cell": {"a": 4.694, "c": 8.447}, "sites": [["Rb", "2c", 0.25, 0.25, 0.3524], ["Mn", "2a", 0.75, 0.25, 0], ["Sb", "2c", 0.25, 0.25, 0.8187]], "relaxed_in": "r²SCAN+rVV10", "starting_structure": "a measured one from the Crystallography Open Database"}, "values": {"refractive_index_at_long_wavelengths": 2.78, "electronic_permittivity": 7.75, "refractive_index_at_589_nm": 3.54, "refractive_index_at_589_nm_by_polarisation": {"across c": 3.73, "along c": 3.14}, "birefringence_at_long_wavelengths": 0.241, "birefringence_at_589_nm": 0.586, "abbe_number": null, "onset_of_direct_absorption_at_1_per_μm_eV": 1.79, "onset_above_band_gap_eV": 0.04, "onset_of_direct_absorption_at_10_per_μm_eV": 2.26, "direct_absorption_at_589_nm_per_μm": 4.9, "efficiency_of_an_ideal_solar_cell_0.5_μm_thick_by_direct_absorption_percent": 26.2}, "ground_state": {"method": "r²SCAN+rVV10", "program": "dft", "energy_above_hull_meV_per_atom": 0, "magnetic_order": "antiferromagnetic"}, "notes_on_the_results": {"notes": ["Every transition is moved up by 0.47 eV, which makes the least direct gap 1.75 eV, as in HSE06. That is also its band gap.", "The transition across r²SCAN+rVV10's least direct gap is weak: its Kane energy 2|p|²/m is 0.10 eV, as a mean over polarisations (0.14 across c and 0.00 along c). Several states lie at each end, and the Kane energy is summed over those at one end. The first transition at that point whose mean Kane energy is 1 eV or more lies 0.04 eV higher.", "Some polarisation reaches 1 per μm at 1.78 eV, and at 2.16 eV all of them do, a spread of 0.38 eV. By axis, it is first reached at 1.78 eV across c and 2.16 eV along c.", "Up to 9 eV, the mean ε₂, smoothed, has peaks of 10 at 2.9 eV, 11 at 3.5 eV, 9.0 at 4.2 eV and 7.6 at 6.1 eV.", "Light of 589 nm lies above the direct gap, so the index there is the real part of a complex one, which we haven't tested and which can change fast with the wavelength. The mean index rises by 0.5020 from 656 to 486 nm, for an Abbe number of 5.1, which doesn't count, since the crystal absorbs at or near those wavelengths.", "Sunlight (AM1.5G) offers 21.1 mA/cm² above the band gap of 1.75 eV, of which a film 500 nm thick on a mirror, with no reflection at its front, absorbs 19.7. With only the radiative loss of a perfect absorber with that gap, a film's efficiency would be 26.2%."]}, "run_times": {"this_property": ["HSE06 single point with band energies (12 atoms, 36 k-points, bands at 5 k-points, spin-polarised): 58 s on 16 vCPUs (AMD EPYC).", "HSE06 single point (12 atoms, 36 k-points, spin-polarised): 3.0 min on 16 vCPUs (AMD EPYC).", "r²SCAN+rVV10 single point with independent-particle optics, 2 runs (12 atoms, 128 k-points, spin-polarised): 21 s (1 k-point for the optics, 40 empty bands) and 6.6 min (85 empty bands) on 16 vCPUs (AMD EPYC).", "Together these used 2.9 vCPU-hours."]}}